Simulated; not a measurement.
{"step": "O–H → bare O + H on a nearby anion", "site": "a dangling bond on O, backed by two Hf", "place": "1.5 Å into the amorphous HfO₂ from interface 2, monolayer WS₂ over amorphous HfO₂", "stack": "amorphous HfO₂ on monolayer WS₂", "series": ["the step X–H → bare X + H on a nearby anion (X is the site's own atom), at the dangling bonds in a stack of amorphous HfO₂ on monolayer WS₂"], "model": "The clean cell has 198 atoms and is 12.7 × 11.0 Å in the plane. It repeats 6 Å of monolayer WS₂ and 13 Å of amorphous HfO₂, with no vacuum. The periodic stack alternates unstrained monolayer WS₂ with amorphous HfO₂, whose outermost O atoms are 11 Å apart, across van der Waals gaps. One S atom has a weak bond of 2.9 Å to an exposed Hf. The oxide's faces have 2.9 hydroxyl groups per nm². The oxide was melted and quenched alone, between flat walls, on the learned potential NEP89, and then annealed on the learned potential PET-MAD, while a restraint kept the film from polarising along the normal. This one was chosen from 8 that r²SCAN+rVV10 relaxed, by their energies, gaps, built-in fields and odd coordinations. It was made with Mo, of which W then replaced all. r²SCAN+rVV10 aged it by keeping whichever of 294 local disturbances lowered it without ordering the glass further, and relaxed its atoms and its period. It is one model of many possible local structures.", "method": "Plane-wave PAW DFT in our DFT code, with waves that fade out about a cutoff of 510 eV and end at 561, the one k-point (¼, ¼, ¼) and 0.01 eV of Gaussian smearing. A model of springs sketched routes for this step, with its possible partners and the sides from which they meet. A learned potential followed those, and proposed 4 routes. The meta-GGA r²SCAN took a single point at each one's top, and relaxed the ends of the lowest 1, with all atoms free in a fixed lattice. It ran a climbing-image nudged elastic band of five inner images on 1 of them. The screened hybrid HSE06 then relaxed that route's ends and band again. The values in the double range-separated hybrid HISS are single points on HSE06's structures. The values in the GGA RPBE are single points on r²SCAN's structures. In this stack r²SCAN has rVV10 and HSE06 has D3(BJ), and the others have no dispersion. The periodic images of each stage's fitted dipole are removed by this study's own model of layered dielectrics. In the model that corrects for periodic images, the sheet has its bulk crystal's permittivities over one layer's spacing, and a further 0.6 Å of vacuum, with smoothed edges, parts it from the insulator on each side. That width was fitted to the far atoms' potentials in 58 charged states of such stacks with glasses, and in five with h-BN. Every functional's start, top and end were solved with a search for lower electronic states. This is one step at one site of one model, and another mechanism can be lower. The energies have no vibrations, tunnelling or temperature.", "known_errors": "Against 10 measured activation energies of H₂'s reaction with dangling bonds and of the H's loss, with zero-point terms, HSE06 was 0.35 eV off on average (16% of their size). That missed our marks, but beat predicting no change between like cases. The others' mean misses were: HISS 0.36 eV (17%), r²SCAN 0.39 eV (18%). At the Si and Ge of a channel, its barriers counted from H₂ in the gas were on average 0.33 eV too low (21%), and its energies to free an H atom 0.48 eV too high (18%). Some of the measured barriers count from H₂ dissolved in the oxide, which could move that first error by 0.1 eV (6%) either way. Those are all in Si, SiGe, SiC or SiO₂, and no other material's, passivant's or step's energy was checked. In 162 cases drawn at random, a wider search from another seed found a top over 0.1 eV lower in r²SCAN for 11, by up to 1.05 eV (65% of its barrier). In 124 cases, VASP's r²SCAN barrier on the same structures differed by 0.01 eV on average (0.9%).", "notes": ["The two paths differ in whether Hf50–O151 changes, so some of the functionals' spread may come from that."], "conventions": "The reaction energy is the end's less the start's. Each is this route's own local minimum, with the reactants or the products side by side, and their lowest form can lie well under it. Atoms keep their numbers in the clean stack, but for added ones and the site's own H, which follow those, and z runs across the layers. Each near atom is given in one periodic image, so a bond may cross the cell's edge. An IAO charge is an atom's charge in our DFT code's intrinsic atomic orbitals.", "bonds_in_HSE06": {"broken": ["O109–H199"], "formed": ["O114–H199"]}, "barrier_eV": {"HSE06": 0.51, "HISS": 0.58, "r²SCAN": 0.49, "RPBE": 0.44}, "reverse_barrier_eV": {"HSE06": 0.19, "HISS": 0.22, "r²SCAN": 0.18, "RPBE": 0.19}, "reaction_energy_eV": {"HSE06": 0.32, "HISS": 0.36, "r²SCAN": 0.32, "RPBE": 0.25}, "agreement_of_the_functionals": {"spread_of_the_barrier": "0.14 eV, or 27% of HSE06's barrier", "all_give_the_reaction_energy_one_sign": true}, "paths": {"HSE06": {"distance_along_it_angstrom": [0.0, 0.42, 0.77, 1.17, 1.54, 1.99, 2.37], "uncorrected_energy_eV": [0.0, 0.01, 0.04, 0.16, 0.51, 0.34, 0.32], "lengths_angstrom": {"O109–H199": [0.97, 0.97, 0.98, 1.0, 1.29, 1.78, 1.92], "O114–H199": [2.3, 2.17, 1.93, 1.64, 1.19, 0.99, 0.98]}}, "r²SCAN": {"distance_along_it_angstrom": [0.0, 0.33, 0.78, 1.25, 1.64, 2.08, 2.42], "uncorrected_energy_eV": [0.0, 0.0, 0.03, 0.17, 0.49, 0.34, 0.32], "lengths_angstrom": {"Hf50–O151": [2.76, 2.8, 2.91, 2.99, 3.03, 3.04, 3.06], "O109–H199": [0.97, 0.97, 0.98, 1.01, 1.3, 1.78, 1.94], "O114–H199": [2.34, 2.25, 1.99, 1.65, 1.19, 1.0, 0.99]}}}, "hydrogen's_vibrations_in_r²SCAN": {"moving_atoms_with_all_others_held": ["H199"], "harmonic_modes_per_cm": {"start": [600, 865, 3585], "top": ["826i", 1251, 1440], "end": [765, 1018, 3250]}, "zero_point_energy_to_add_eV": {"barrier": {"H": -0.146, "D": -0.104}, "reverse_barrier": {"H": -0.145, "D": -0.103}, "reaction_energy": {"H": -0.001, "D": -0.001}}}, "rates": {"about": "Estimates as (kT/h) exp(−barrier/kT), with any zero-point term above, and with no entropy or tunnelling. They are for atoms that already lie as at that end, so the supply of a reactant isn't in them. A barrier under 0.15 eV has none, nor has a path with no top between its ends, or an end that is held or that lies over a dip. The isotope ratio is from the harmonic partition functions of the modes above. An error of 0.1 eV is a factor of 18 at 125 °C, and of 6 at 400 °C.", "forward at 125 °C": {"log10_per_second": {"HSE06": 8.3, "HISS": 7.4, "r²SCAN": 8.6, "RPBE": 9.2}, "spread_in_decades": 1.8, "rate_over_that_with_D_for_every_moving_H": 4.0}, "forward at 400 °C": {"log10_per_second": {"HSE06": 10.4, "HISS": 9.9, "r²SCAN": 10.6, "RPBE": 10.9}, "spread_in_decades": 1.0, "rate_over_that_with_D_for_every_moving_H": 2.5}}, "electrons_in_HSE06": {"gap of monolayer WS₂, eV": 2.07, "start": {"iao_charges": {"H199": 0.38, "O109": -0.78, "O114": -0.78}}, "top": {"iao_charges": {"H199": 0.36, "O109": -0.79, "O114": -0.79}}, "end": {"iao_charges": {"H199": 0.39, "O109": -0.79, "O114": -0.78}}}, "ends_in_HSE06": {"start": [{"atom": "H199", "bonds_angstrom": {"O109": 0.965}}, {"atom": "O109", "bonds_angstrom": {"H199": 0.965, "Hf49": 2.176, "Hf87": 2.181}, "bond_angles_degrees": [96.0, 110.7, 111.9]}, {"atom": "O114", "bonds_angstrom": {"Hf57": 1.979, "Hf62": 1.989}, "bond_angles_degrees": [133.7]}], "end": [{"atom": "H199", "bonds_angstrom": {"O114": 0.982}}, {"atom": "O109", "bonds_angstrom": {"Hf49": 1.969, "Hf87": 2.052}, "bond_angles_degrees": [100.3]}, {"atom": "O114", "bonds_angstrom": {"H199": 0.982, "Hf62": 2.136, "Hf57": 2.161}, "bond_angles_degrees": [110.4, 113.3, 126.7]}]}, "near_atoms_in_HSE06_angstrom": {"start": {"H199": [0.15, -0.74, 0.51], "O114": [0.13, 1.48, -0.07], "O109": [-0.03, -1.62, 0.15], "O154": [-2.34, 0.44, -0.69], "O115": [0.03, -0.77, -2.32], "Hf87": [-1.79, -1.57, -1.15], "Hf62": [2.07, 1.47, -0.48], "O131": [2.4, -0.55, -0.82], "Hf49": [1.38, -2.17, -1.41], "Hf57": [-1.44, 2.36, -0.89], "S40": [0.35, -1.47, 3.19], "O173": [1.85, 1.7, -2.45], "S8": [-1.23, 1.27, 3.18], "Hf72": [0.22, 0.81, -3.55], "O152": [-0.44, -3.26, -1.63], "O156": [2.14, 3.35, 0.15], "O185": [-0.89, 2.42, -2.85], "O181": [-2.62, -3.16, -0.19], "O189": [3.33, -2.55, 0.28], "H195": [0.15, -4.21, 1.07], "O158": [-2.43, 3.9, 0.05], "O150": [-0.39, 4.42, -1.39], "O101": [-0.01, -4.99, 0.53]}, "top, those over 0.1 Å from the start": {"H199": [0.0, 0.0, 0.0], "O114": [0.13, 1.17, -0.15], "O109": [-0.08, -1.29, 0.02], "O115": [0.08, -0.86, -2.48], "Hf49": [1.31, -2.1, -1.3], "O156": [1.91, 3.3, 0.18], "H195": [0.15, -4.33, 1.21]}, "end, those over 0.1 Å from the start": {"H199": [-0.1, 0.38, 0.13], "O114": [0.13, 1.32, -0.05], "Hf62": [2.21, 1.51, -0.5], "O131": [2.47, -0.51, -0.72], "Hf49": [1.29, -2.09, -1.16], "O156": [1.89, 3.33, 0.19]}}, "run_times": ["r²SCAN relaxation in our DFT code (198 atoms): 143 s on 16 vCPUs (AMD EPYC).", "r²SCAN single point with a search for lower states in our DFT code, 4 runs (198 atoms): 217 to 549 s each on 16 vCPUs (AMD EPYC, Intel Xeon, Intel Xeon Platinum 8488C).", "sketches of the reaction's routes from a model of springs: 6 s on 2 vCPUs (AMD EPYC).", "searches for saddles and their ends with a learned potential, and not DFT (198 atoms): 12 s on one shared H100.", "r²SCAN single point in our DFT code, 4 runs (198 atoms): 52 to 248 s each on 16 vCPUs (AMD EPYC, Intel Xeon, Intel Xeon Platinum 8488C).", "r²SCAN relaxation of a reaction's end in our DFT code, 2 runs (198 atoms): 353 to 450 s each on 16 vCPUs (Intel Xeon).", "r²SCAN elastic band in our DFT code (198 atoms): 1,188 s on 16 vCPUs (AMD EPYC).", "HSE06 relaxation in our DFT code (198 atoms): 1,190 s on 16 vCPUs (AMD EPYC).", "HSE06 single point with a search for lower states in our DFT code (198 atoms): 57 s on one H200.", "HSE06 relaxation of a reaction's end in our DFT code, 2 runs (198 atoms): 958 to 1,211 s each on 16 vCPUs (AMD EPYC 9755, Intel Xeon 6975P-C).", "HSE06 elastic band in our DFT code (198 atoms): 3,210 s on 32 vCPUs (AMD EPYC).", "HSE06 single point with a search for lower states in our DFT code, 3 runs (198 atoms): 55 to 56 s each on one H100.", "HISS single point with a search for lower states in our DFT code, 4 runs (198 atoms): 74 to 91 s each on one H100.", "RPBE single point with a search for lower states in our DFT code, 4 runs (198 atoms): 133 to 159 s each on 16 vCPUs (AMD EPYC, Intel Xeon).", "r²SCAN displacements of hydrogen in our DFT code, 3 runs (198 atoms): 193 to 362 s each on 16 vCPUs (AMD EPYC, AMD EPYC 9755, Intel Xeon)."]}